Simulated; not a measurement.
{"formula": "Ba2NbN3", "space_group": "Cmce", "property": "effective masses", "method": {"name": "r²SCAN without spin–orbit coupling or phonons, as the bare bands' conductivity masses, averaged over each edge's carriers at 300 K", "program": "The DFT code and BoltzTraP2 26.3.1", "known_error": "In our tests against HSE06 with spin–orbit coupling, r²SCAN's mean masses were 8% off for the electrons of 12 semiconductors and 13% off for the holes of nine, which were mostly too light."}, "notes": ["A carrier's mass is the harmonic mean over directions.", "The distance to the next band is the least at one k-point, among the states within 0.1 eV of the edge.", "Coordinates of k are in the reciprocal axes of the conventional cell.", "The remaining notes are on the crystal's structure and ground state.", "The gap in r²SCAN is typically 20 to 30% too narrow, by our tests."], "structure": {"cell": {"a": 6.17, "b": 11.899, "c": 13.262}, "sites": [["Ba", "8f", 0, 0.0532, 0.142], ["Ba", "8f", 0, 0.1346, 0.5781], ["Nb", "8f", 0, 0.2486, 0.3356], ["N", "8e", 0.25, 0.2889, 0.25], ["N", "8f", 0, 0.0914, 0.3686], ["N", "8f", 0, 0.1587, 0.953]], "relaxed_in": "r²SCAN", "starting_structure": "a guess, made by putting other elements into another crystal's structure, and relaxing or resizing it with learned potentials"}, "values": {"electron_mass_mₑ": 0.86, "electron_masses_by_direction_mₑ": {"along a": 0.57, "along c": 0.77, "along b": 2.4}, "electron_density_of_states_mass_mₑ": 1.1, "effective_density_of_conduction_states_at_300_K_per_cm3": 2.8e+19, "conduction_bottom_at": "zone-boundary point k = (0, 1, 0)", "distance_to_the_next_conduction_band_eV": 0.18, "hole_mass_mₑ": 1.6, "hole_masses_by_direction_mₑ": {"along a": 0.68, "along c": 3.0, "along b": 10}, "hole_density_of_states_mass_mₑ": 2.7, "effective_density_of_valence_states_at_300_K_per_cm3": 1.1e+20, "valence_top_at": "zone-boundary point k = (0, 1, 0)", "distance_to_the_next_valence_band_eV": 0.0}, "ground_state": {"method": "r²SCAN", "program": "dft", "energy_above_hull_meV_per_atom": 6, "magnetic_order": "none"}, "notes_on_the_results": {"notes": ["The remaining notes are on the crystal's structure and ground state.", "The crystal lies 6 meV per atom above another structure of this formula, one from the Materials Project in space group C2/c."]}, "run_times": {"this_property": ["r²SCAN single point with band energies, 6 runs (24 atoms, 24 k-points): from 13 s (bands at 32 k-points) to 76 s (bands at 320 k-points) on 16 vCPUs, summing to 3.7 min.", "BoltzTraP2, band interpolation and Boltzmann transport (24 atoms, 13 bands, 504 irreducible k-points): 13 s on 4 vCPUs (AMD EPYC).", "Together these used 60 vCPU-minutes."]}}